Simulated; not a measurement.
{"formula": "Ba2NiMoO6", "space_group": "Fm-3m", "property": "electric field gradients and quadrupole couplings", "method": {"name": "r²SCAN+U (U = 2.4 eV on Ni and 2.7 eV on Mo)", "program": "our DFT code", "known_error": "In our tests on 74 crystals, none a known magnet or with a U, 83 quadrupole couplings lay typically 10% from the measured ones, but small ones can be far off, and in four salts with nearly degenerate d orbitals Fe's Mössbauer splittings were mostly 1.6 to 3 times too large."}, "notes": ["The gradients are for atoms at rest. Vzz is the tensor's principal value of largest size. A coupling is the size of eQVzz/h, for the isotope's tabulated quadrupole moment Q (Stone, IAEA, INDC(NDS)-0833, 2021).", "The gradient at Ni is less sure than the known error says. In our repeats of gradients over 0.3 × 10²¹ V/m² that passed our other checks, our DFT code's and VASP's sizes differed by over a quarter at 17 of 48 sites of Ni and 12 of 44 of Ir, against 4% of all others.", "The gradients are those of the magnetic state, whose order, uneven filling of the orbitals or slight distortion can give a site a gradient or an asymmetry that the structure's symmetry forbids. Where it makes a site's atoms differ, the largest is given. An NQR line leaves out the hyperfine field of that order, which would split it.", "The remaining notes are on the crystal's structure and ground state.", "In our tests on oxides of divalent Mn or Ni, the gap in r²SCAN with a U was mostly too narrow, by up to 1.8 eV.", "r²SCAN+U can choose the wrong magnetic order, or give one to a crystal that really has none."], "values": {"sites": {"Ba": {"Vzz_1e21_V_per_m2": 0.0}, "Ni": {"Vzz_1e21_V_per_m2": 0.008, "asymmetry": 0.0, "isotope": "61Ni", "quadrupole_coupling_size_MHz": 0.03, "highest_NQR_line_MHz": 0.015}, "Mo": {"Vzz_1e21_V_per_m2": -0.073, "asymmetry": 0.0, "isotope": "95Mo", "quadrupole_coupling_size_MHz": 0.039, "highest_NQR_line_MHz": 0.012}, "O": {"Vzz_1e21_V_per_m2": 3.61, "asymmetry": 0.0, "Vzz_axis": "along ⟨100⟩ (along its bonds to Mo and Ni)", "isotope": "17O", "quadrupole_coupling_size_MHz": 2.23, "highest_NQR_line_MHz": 0.669}}}, "structure": {"cell": {"a": 8.068}, "sites": [["Ba", "8c", 0.25, 0.25, 0.25], ["Ni", "4a", 0, 0, 0], ["Mo", "4b", 0.5, 0.5, 0.5], ["O", "24e", 0.2613, 0, 0]], "relaxed_in": "r²SCAN+U (U = 2.4 eV on Ni and 2.7 eV on Mo)", "starting_structure": "a measured one from the Crystallography Open Database"}, "ground_state": {"method": "r²SCAN+U", "program": "our DFT code", "energy_above_hull_meV_per_atom": 0, "magnetic_order": "antiferromagnetic"}, "notes_on_the_results": {"notes": ["By Löwdin's projections, O's p orbital along the axis of Vzz holds 1.62 electrons, and the two across it 1.67 each on average. These counts move charge from anions to cations, so they compare only between sites with like neighbours, and to about 0.03 electron. So small an imbalance says little about the gradient."]}, "run_times": {"this_property": ["Our DFT code, r²SCAN+U single point with electric field gradients (20 atoms, 256 k-points, spin-polarised): 28 s on 16 vCPUs (AMD EPYC).", "Our DFT code, r²SCAN+U single point (20 atoms, 256 k-points, spin-polarised): 40 s on 16 vCPUs (AMD EPYC).", "Together these used 18 vCPU-minutes."]}}